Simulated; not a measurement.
{"formula": "BN", "space_group": "P6_3/mmc", "property": "point defect", "of": {"defect": "S on N's site"}, "method": {"name": "r²SCAN+rVV10 supercell at one k-point, searched from several starting structures in PBEsol, corrected for its size, and set against HSE06's band edges", "program": "VASP 6.6.1, with our DFT code for the band edges and the permittivity, and pydefect 0.10.1 for the correction", "known_error": "Twenty donors' levels were 0.15 eV from measured ones on average, but the seven deeper than 0.1 eV were 0.4 off and the worst 1.4; formation energies were 0.5 eV off for Schottky and Frenkel pairs, nearly all in halides, and a like calculation of neutral oxygen vacancies was 0.8 eV off."}, "notes": ["Charges from +1 to −1 were calculated, in a supercell of 80 atoms whose images lie 9.6 Å apart. There, at one mean-value k-point, away from Γ, VASP relaxed seven defect structures with PBEsol, and then, with r²SCAN+rVV10, the best at each charge that the defect held. A relaxation stops, often at its first step in the second functional, once it is predicted to gain under 4 meV more in the first or 8 meV in the second, and that gain is counted. One that runs out of steps may have up to 50 meV left. The size correction (after Kumagai and Oba) uses a static permittivity of 2.6 to 6.0 by axis.", "Only the nearest neighbours are listed, so longer bonds may be left out.", "The remaining notes are on the crystal's structure and ground state.", "The gap in r²SCAN+rVV10 is typically 20 to 30% too narrow, by our tests."], "caution": "Some of these results are doubtful; see the notes after them.", "values": {"stable_charges": null, "transition_levels": null, "formation_energy_with_fermi_level_at_valence_band_top_eV": null, "formation_energy_with_fermi_level_in_mid_gap_eV": null}, "structure": {"cell": {"a": 2.499, "c": 7.006}, "sites": [["B", "2c", "1/3", "2/3", 0.25], ["N", "2b", 0, 0, 0.25]], "relaxed_in": "r²SCAN+rVV10", "starting_structure": "a calculated one from the Materials Project"}, "ground_state": {"method": "r²SCAN+rVV10", "program": "our DFT code", "energy_above_hull_meV_per_atom": 14, "magnetic_order": "none"}, "notes_on_the_results": {"notes": ["The band edges are HSE06's, by our DFT code, 4.8 eV apart. Aligned by the mean electrostatic potential, HSE06's valence-band top lies 0.51 eV below r²SCAN+rVV10's, and its conduction-band bottom 0.26 eV above r²SCAN+rVV10's, whose gap is 3.99 eV with the supercell's settings. Unless it is said below, a deep level stays put while those edges move, so its depth changes by that edge's shift.", "The defect's levels aren't settled, since at a charge of −1 the whole cell rearranged. Started from the same rearrangement, the perfect supercell falls by 0.61 eV in PBEsol, so at the search's rough settings the crystal itself isn't stable.", "The study goes on without counting those runs of the defect, so none of the numbers below is settled. As the Fermi level rises through the gap, the defect's charge goes from +1 to 0, then −1. (+1/0) lies 3.45 eV above the valence-band top and 1.31 eV below the conduction-band bottom. (0/−1) lies 4.11 eV above the valence-band top and 0.66 eV below the conduction-band bottom.", "At a charge of +1, it has 3 B at 1.82 Å, where N had 3 B at 1.44 Å, and lies 1.0 Å off the site. At a charge of 0, with one unpaired electron and 59% of the atoms' spin on three B and one S, it has 3 B at 1.86 Å, where N had 3 B at 1.44 Å, and lies 1.1 Å off the site. At a charge of −1, it has 3 B at 1.92 Å, where N had 3 B at 1.44 Å, and lies 1.3 Å off the site.", "Formation energy, not settled: 2.83 eV with the Fermi level in mid-gap (0.45 eV at the valence-band top and 3.24 eV at the conduction-band bottom), under the conditions of growth that favour the defect most, with chemical potentials, counted from the elements at 0 K, of −0.73 eV for S and −2.54 eV for N, in equilibrium with solid BS from our own calculations.", "At a charge of 0 the defect can capture a hole from the valence-band top, which frees 3.45 eV. Its luminescence isn't settled, since its levels aren't, so these numbers are only for information. The atoms then move, by 1.7 amu^½ Å in mass-weighted distance, and give 0.71 eV to phonons, so the emission peaks at 2.75 eV. Of that relaxation, 0.14 eV is the correction for the cell's size, mostly for the ions' polarisation beyond it. The motion and its forces are only those within the cell. By the forces that set off that motion, the phonons' mean energy is 92 meV, and so the Huang–Rhys factor is 7.7. That makes the band 0.60 eV wide at half its height in the cold, and 0.62 eV at 300 K. The two states' parabolas cross 2.7 eV up, which is the classical barrier to capture without light. Any error in HSE06's gap passes into these energies.", "At a charge of −1 at least one starting structure didn't settle, or rearranged the whole cell, and is left out.", "These further numbers aren't settled. Another state at a charge of −1 isn't counted, since the whole cell rearranged. If it is counted, then by r²SCAN+rVV10's own states, at +1, 0 and −1, (+1/−1) lies 1.45 eV below the conduction-band bottom. A rearranged cell's energy may include the 0.61 eV that the perfect supercell gains too.", "The remaining notes are on the crystal's structure and ground state.", "The crystal lies 14 meV per atom above another structure of this formula, a measured one (COD 9008997) in space group P6_3/mmc too but with its atoms arranged differently."]}, "run_times": {"this_property": ["Our DFT code, r²SCAN single point, 2 runs (4 atoms): 4 s (324 k-points) and 4 s (1,350 k-points) on 4 vCPUs (AMD EPYC).", "Our DFT code, r²SCAN single point with band energies, 4 runs (4 atoms): from 4 s (324 k-points, bands at 154 k-points) to 4 s (576 k-points, bands at 4 k-points) on 4 vCPUs (AMD EPYC), summing to 16 s.", "Our DFT code, HSE06 single point with band energies (4 atoms, 192 k-points, bands at 3 k-points): 6 s on 16 vCPUs (AMD EPYC).", "Our DFT code, r²SCAN DFPT Γ-point phonons, permittivity and Born charges with their ground state (4 atoms, 324 k-points, 324-point k-mesh for the density and further k-points of its own for the field's response): 9 s on 4 vCPUs (AMD EPYC).", "pydefect, finite-size charge corrections, 9 runs: 2 s each on 4 vCPUs (AMD EPYC), summing to 18 s.", "Its runs, timed or not, include those on the perfect crystal, and any on an element, but not those behind its hull of competing phases."]}}